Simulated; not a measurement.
{"formula": "Sc6Sn2P", "space_group": "P-62m", "property": "electric field gradients and quadrupole couplings", "method": {"name": "r²SCAN", "program": "dft", "known_error": "In our tests on 74 crystals, none a known magnet or with a U, 83 quadrupole couplings lay typically 10% from the measured ones, but small ones can be far off, and in four salts with nearly degenerate d orbitals Fe's Mössbauer splittings were mostly 1.6 to 3 times too large."}, "notes": ["The gradients are for atoms at rest. Vzz is the tensor's principal value of largest size. A coupling is the size of eQVzz/h, for the isotope's tabulated quadrupole moment Q (Stone, IAEA, INDC(NDS)-0833, 2021). A site's number counts its element's sites in the structure's order.", "Spin–orbit coupling is left out, which can move the gradients at and beside Sn. In our tests it moved some heavy elements' by next to nothing, and Bi's in Bi₂Se₃ by over half.", "The gradients are those of the magnetic state, whose order, uneven filling of the orbitals or slight distortion can give a site a gradient or an asymmetry that the structure's symmetry forbids. Where it makes a site's atoms differ, the largest is given. An NQR line leaves out the hyperfine field of that order, which would split it.", "The remaining notes are on the crystal's structure and ground state.", "r²SCAN can give a metal moments that are too large, or that the real one lacks, and can choose the wrong order."], "caution": "Some of these results are doubtful; see the notes after them.", "structure": {"cell": {"a": 7.666, "c": 3.861}, "sites": [["Sc", "3f", 0.2444, 0, 0], ["Sc", "3g", 0.6054, 0, 0.5], ["Sn", "2c", "1/3", "2/3", 0], ["P", "1b", 0, 0, 0.5]], "relaxed_in": "r²SCAN", "starting_structure": "a calculated one from the Alexandria database"}, "values": {"sites": {"Sc1": {"Vzz_1e21_V_per_m2": -1.15, "asymmetry": 0.02, "Vzz_axis": "at right angles to c", "isotope": "45Sc", "quadrupole_coupling_size_MHz": 6.1, "highest_NQR_line_MHz": 1.31}, "Sc2": {"Vzz_1e21_V_per_m2": 1.03, "asymmetry": 0.67, "Vzz_axis": "at right angles to c (towards a neighbouring P)", "isotope": "45Sc", "quadrupole_coupling_size_MHz": 5.49, "highest_NQR_line_MHz": 1.12}, "Sn": {"Vzz_1e21_V_per_m2": 11.0, "asymmetry": 0.0}, "P": {"Vzz_1e21_V_per_m2": -2.8, "asymmetry": 0.0}}}, "ground_state": {"method": "r²SCAN", "program": "dft", "energy_above_hull_meV_per_atom": 32, "magnetic_order": "ferromagnetic"}, "notes_on_the_results": {"notes": ["At Sn and P, a coarser mesh of k-points may change the gradient by up to a quarter, or by 0.04 × 10²¹ V/m² where it is small."]}, "run_times": {"this_property": ["r²SCAN single point with electric field gradients, 2 runs (9 atoms, spin-polarised): 54 s (1,377 k-points) and 94 s (2,541 k-points) on 16 vCPUs (AMD EPYC)."]}}